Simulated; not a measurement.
{"formula": "YVIr2Sb2", "space_group": "Pmn2_1", "property": "Mössbauer parameters", "of": {"nucleus": "193Ir"}, "method": {"name": "r²SCAN", "program": "dft", "known_error": "These runs use's own PAW data, which differ from the ground state's."}, "notes": ["Spin–orbit coupling is left out, which can move the gradients at and beside Ir and Sb. In our tests it moved some heavy elements' by next to nothing, and Bi's in Bi₂Se₃ by over half."], "caution": "The crystal's structure or ground state is in some doubt; see the notes after the results.", "structure": {"cell": {"a": 4.457, "b": 8.904, "c": 6.285}, "sites": [["Y", "2a", 0, 0.1241, 0], ["V", "2a", 0, 0.6162, 0.0231], ["Ir", "2a", 0, 0.3937, 0.2794], ["Ir", "2a", 0, 0.8394, 0.2274], ["Sb", "2a", 0, 0.1326, 0.4945], ["Sb", "2a", 0, 0.6234, 0.534]], "relaxed_in": "r²SCAN", "starting_structure": "a calculated one from the Open Quantum Materials Database"}, "values": {"sites": {"Ir1": {"isomer_shift_mm_per_s": 0.29, "quadrupole_splitting_mm_per_s": -1.5, "Vzz_1e21_V_per_m2": -9.63, "asymmetry": 0.22, "Vzz_axis": "towards a neighbouring Sb"}, "Ir2": {"isomer_shift_mm_per_s": 0.58, "quadrupole_splitting_mm_per_s": 5.28, "Vzz_1e21_V_per_m2": 33.8, "asymmetry": 0.29, "Vzz_axis": "towards a neighbouring V"}}, "mean_isomer_shift_mm_per_s": 0.44}, "ground_state": {"method": "r²SCAN", "program": "dft", "energy_above_hull_meV_per_atom": 56, "magnetic_order": "none"}, "notes_on_the_results": {"notes": ["The parameters are for atoms at rest. Velocities are for the γ ray of 73 keV. The splitting has the sign of eQVzz, for the ground level's tabulated quadrupole moment Q of +751 mb (Stone, IAEA, INDC(NDS)-0833, 2021). A site's number counts its element's sites in the structure's order.", "By Löwdin's projections in the DFT code, Ir1's d orbitals hold 8.15 electrons, and dxy + dx²−y² − (dxz + dyz)/2 − dz² is −0.10, with z along the axis of Vzz; Ir2's d orbitals hold 8.16 electrons, and dxy + dx²−y² − (dxz + dyz)/2 − dz² is +0.20, with z along the axis of Vzz. These counts move charge from anions to cations, so they compare only between sites with like neighbours, and to about 0.03 electron. A positive imbalance makes Vzz more positive, but uneven p orbitals, which aren't counted, often outweigh it.", "The isomer shift is against Ir metal, from the density at the nucleus by a straight line that is fitted to the measured shifts of 7 sites. So few sites make the known error itself unsure, and five of them are complex ions, which we calculated in salts of our own choice.", "The remaining notes are on the crystal's structure and ground state.", "Without spin–orbit coupling, a narrow gap in r²SCAN of a compound of Sb, Te, Hg or Tl can be too wide as well as too narrow."]}, "run_times": {"this_property": ["r²SCAN single point with electric field gradients (12 atoms, 144 k-points): 24 s on 4 vCPUs (Intel Xeon).", "r²SCAN single point (12 atoms, 144 k-points): 59 s on 4 vCPUs (Intel Xeon).", "Together these used 5.5 vCPU-minutes."]}}